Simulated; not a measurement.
{"formula": "Y5Fe2Bi", "space_group": "I4/mcm", "property": "electric field gradients and quadrupole couplings", "method": {"name": "r²SCAN", "program": "dft", "known_error": "In our tests on 74 crystals, none a known magnet or with a U, 83 quadrupole couplings lay typically 10% from the measured ones, but small ones can be far off, and in four salts with nearly degenerate d orbitals Fe's Mössbauer splittings were mostly 1.6 to 3 times too large."}, "notes": ["The gradients are for atoms at rest. Vzz is the tensor's principal value of largest size. A coupling is the size of eQVzz/h, for the isotope's tabulated quadrupole moment Q (Stone, IAEA, INDC(NDS)-0833, 2021, and for Bi arXiv:2503.19488). A site's number counts its element's sites in the structure's order. The gradients are calculated with harder PAW data than usual, which can change the gradients at elements other than Bi by about a tenth.", "Spin–orbit coupling is left out, which can move the gradients at and beside Bi. In our tests it moved some heavy elements' by next to nothing, and Bi's in Bi₂Se₃ by over half.", "The remaining notes are on the crystal's structure and ground state.", "r²SCAN puts the magnetic metals Cr, Fe and Co too low in energy beside many of their compounds, so one that has been made can seem unstable, most of all where that element is among its competing phases.", "r²SCAN can give a metal moments that are too large, or that the real one lacks, and can choose the wrong order."], "caution": "Some of these results are doubtful; see the notes after them.", "structure": {"cell": {"a": 7.554, "c": 14.875}, "sites": [["Y", "4c", 0, 0, 0], ["Y", "16l", 0.1675, 0.6675, 0.1346], ["Fe", "8h", 0.3853, 0.8853, 0], ["Bi", "4a", 0, 0, 0.25]], "relaxed_in": "r²SCAN", "starting_structure": "a calculated one from the Alexandria database"}, "values": {"sites": {"Y1": {"Vzz_1e21_V_per_m2": 9.18, "asymmetry": 0.34}, "Y2": {"Vzz_1e21_V_per_m2": -2.86, "asymmetry": 0.65}, "Fe": {"Vzz_1e21_V_per_m2": -4.03, "asymmetry": 0.67}, "Bi": {"Vzz_1e21_V_per_m2": 15.5, "asymmetry": 0.03, "Vzz_axis": "along c", "isotope": "209Bi", "quadrupole_coupling_size_MHz": 158, "highest_NQR_line_MHz": 26.3}}}, "ground_state": {"method": "r²SCAN", "program": "dft", "energy_above_hull_meV_per_atom": 64, "magnetic_order": "antiferromagnetic"}, "notes_on_the_results": {"notes": ["By Löwdin's projections, Bi's p orbital along the axis of Vzz holds 1.27 electrons, and the two across it 1.35 each on average. These counts move charge from anions to cations, so they compare only between sites with like neighbours, and to about 0.03 electron. In our tests an imbalance of under 0.2 electron followed the gradient poorly.", "At Y1, Y2 and Fe, a coarser mesh of k-points may change the gradient by up to a quarter, or by 0.04 × 10²¹ V/m² where it is small.", "The gradients are those of the magnetic state, whose order, uneven filling of the orbitals or slight distortion can give a site a gradient or an asymmetry that the structure's symmetry forbids. Where it makes a site's atoms differ, the largest is given. Vzz runs from −2.86 to +2.32 at Y2 and from −4.03 to −1.55 at Fe. An NQR line leaves out the hyperfine field of that order, which would split it.", "The remaining notes are on the crystal's structure and ground state.", "In its magnetic order, a distortion strains the crystal by up to 1.4% and shifts atoms by up to 0.05 Å, which is averaged out in the structure that is given."]}, "run_times": {"this_property": ["r²SCAN single point with electric field gradients, 2 runs (32 atoms, spin-polarised, 800 eV cutoff): 9.8 min (60 k-points) and 17 min (128 k-points) on 16 vCPUs (AMD EPYC).", "r²SCAN single point (32 atoms, 128 k-points, spin-polarised): 6.1 min on 16 vCPUs (AMD EPYC).", "Together these used 8.9 vCPU-hours."]}}